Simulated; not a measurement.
{"title": "On fluorinated monoclinic ZrO₂(-111), with 18.0 F per nm², SOCl₂ hands one Cl to one Zr atom, and leaves with one of the surface's halogen atoms", "sort": "barrier of a ligand exchange", "process": "A model of a step in thermal atomic layer etching. Materials and reagents are varied systematically, so this pair needn't be a known or workable etch.", "equation": "F* + SOCl₂ → Cl* + SOFCl", "notation": "A star marks what is bound to the surface. Each gas is the one written molecule, though some would condense or form dimers, as those of Al and Ga do strongly.", "surface": "fluorinated monoclinic ZrO₂(-111), with 18.0 F per nm². The reacting atom is one of the top Zr atoms, chosen for its bonds to F. It starts with 5 F and 3 O as neighbours, of which 1 F is terminal. Only paths that hand the ligand to that atom were searched.", "series": [{"series": "On fluorides and fluorinated surfaces, SOCl₂ hands one Cl to a metal atom, and leaves with one of the surface's halogen atoms", "what_changes": "the surface", "here": "fluorinated monoclinic ZrO₂(-111), with 18.0 F per nm²"}, {"series": "On fluorinated monoclinic ZrO₂(-111), with 18.0 F per nm², a reagent hands one Cl to one Zr atom, and leaves with one of the surface's halogen atoms", "what_changes": "the reagent", "here": "SOCl₂"}], "method": {"slab": "The slab was cut from the bulk crystal, with 3 trilayers, of which the lowest is held. Some of the top layer's O were each exchanged for two F, at places that were sought with the learned potential PET-MAD and ranked in r²SCAN+rVV10. That layer is an oxyfluoride, with about a quarter of the F below the surface. Its back has the same ending, which is held too. For this record DFT relaxed all but the 48 held atoms of the slab's 132 (Zr₃₆O₄₈F₄₈), in a periodic cell of 11.97 by 12.18 Å at 114° (1.33 nm²) that is 27.5 Å high.", "dft": "Plane-wave PAW DFT, with a cutoff of 570 eV (around which the plane waves fade out), the Γ point alone, Gaussian smearing of 0.02 eV and a dipole correction. Each gas is one molecule in a box, at the same cutoff. Structures were converged on r²SCAN+rVV10's own forces, to 0.03 eV/Å unless a doubt says otherwise, by our optimiser, in which a learned potential only chooses the next point. Each energy is then a single point with a search for lower electronic states, magnetic ones included. The values in HSE06-D3(BJ), rev-vdW-DF2, RPBE and ωB97M-V are such single points on r²SCAN+rVV10's structures, and not those methods' own minima or saddles. RPBE has no dispersion term, so can put a state that dispersion binds, as it does a large adsorbed molecule, far too high.", "search": "Paths were searched with the potential PET-MAD (PET-MAD-S 1.6, learned from r²SCAN without spin), with D3(BJ) added. From 30 choices of reacting atoms it relaxed 242 poses with the bonds half made, tried to climb from 42 of them to saddles, and drove the bonds from 20 other starts, and found 23 paths, repeats included. The choices were of these sorts: S goes to a terminal F of the same Zr atom; S goes to a terminal F that isn't bonded to that Zr atom; S goes to a bridging F of the same Zr atom; S goes to a bridging F that isn't bonded to that Zr atom. 7 of the lowest paths were then tried in DFT. The record gives one that runs downhill from the gas if there is one, and otherwise the lowest, preferring those without side reactions. Each saddle has a negative curvature in DFT, and was followed down on both sides. A lower path, or another reaction altogether, may exist. Any barrier between the gas and the path's start wasn't searched for in DFT. Where a path's products lie above its saddle, it was ranked mostly by their energy in the potential. The potential also searched for deeper bound states, from about 30 starts in which the ligand had already passed. In r²SCAN+rVV10, none had a rise to the products over 0.1 eV above the path's largest.", "zero_point_terms": "They are harmonic, from the vibrations of 7 atoms at and around the reacting bonds, with all the others held.", "warnings": "The optimiser's points go through the program's interface for dynamics, which can warn of a trajectory's energy whenever the search jumps to an unrelated structure. A real change of electronic state at a given structure shows against its single point, and is then listed as a doubt."}, "known_errors": ["This sort missed our check against the temperatures at which chlorosilanes begin to exchange Cl for F on fluoride powders, which tests only an order. Over 14 cases, the path's highest point over the free reagent in r²SCAN+rVV10 put 16 of 22 like pairs (73%) in the measured order, where the mark was 75% and chance gives 50%. No other reagent or sort of surface was tested. Si(CH₃)₄, which doesn't react, lay above SiCl₄ on 5 of the 5 fluorides that have both values, where the mark was 5 of 6. No single step's measured barrier was found.", "A search with twice the effort and another seed led DFT to a highest saddle or a product over 0.1 eV lower in 8 of 28 repeated cases (by up to 1.19 eV), and to another sort of outcome in 3. On bare oxides alone, it found a lower one in 4 of 7. A finer k-mesh changed 14 cases' energies by 0.003 eV on average (0.4% of their mean size), and by at most 0.01.", "Molecules and crystals passed our check of the changes between like cases, against measured or tabulated enthalpies, which include the vibrations that these energies lack. r²SCAN+rVV10's mean errors, with their shares of the enthalpies' mean size, were 0.17 eV (5%) for 19 sublimations of halides, 0.10 eV (9%) for 13 gaseous dimers and adducts, 0.31 eV (33%) for 9 gas reactions that each exchange two to four F for Cl (half of it from InF₃ alone) and 0.33 eV (35%) for 4 reactions that form gaseous acetylacetonates. In the first two groups its values mostly lie above the enthalpies. On r²SCAN+rVV10's structures the four shares were 4, 8, 50 and 52% in HSE06-D3(BJ); 11, 10, 39 and 46% in rev-vdW-DF2; 43, 42, 41 and 53% in RPBE; 4, 5, 35 and 24% in ωB97M-V.", "Energies are electronic ones, extrapolated to no smearing, with no zero-point, thermal or entropy terms and no spin–orbit coupling. They hold for this slab and coverage, and the slab's size wasn't varied for this case."], "doubts": ["Some of these results are doubtful; see the notes after them."], "reacting_bonds": {"site_and_mechanism": "S goes to a terminal F that isn't bonded to that Zr atom", "bonds_to_form": ["Cl135–Zr112", "S133–F128"], "bonds_to_break": ["S133–Cl135"]}, "outcome": "One saddle was found on the path. After that the atoms had to be dragged into the product's bonding, and fell out of it when they were let go, so the path's end is no minimum. The path's end lies 0.80 eV above the saddle, so the whole step needs more than its barrier. The step's largest rise is from the adsorbed complex to the products apart.", "values": [{"quantity": "barrier, for a part of the step"}, {"quantity": "saddle's energy from the gas, for a part of the step"}, {"quantity": "largest rise", "definition": "Each method's own largest rise from one state to a later one, between the reactants and the products, among the states that it calculated. In r²SCAN+rVV10 it's from the adsorbed complex to the products apart.", "eV": {"r²SCAN+rVV10": 1.08, "HSE06-D3(BJ)": 1.07, "rev-vdW-DF2": 0.95, "RPBE": 1.28, "ωB97M-V": 1.08}, "agreement": "The slab's 4 methods with dispersion span 0.13 eV, or 12% of r²SCAN+rVV10's value.", "zero_point_term_to_add_eV": {"r²SCAN+rVV10": -0.02}}, {"quantity": "adsorption energy", "definition": "The energy of the adsorbed complex less that of the reactants apart. It's negative where the gas binds, before it reacts. Only places near the reacting sites were searched.", "eV": {"r²SCAN+rVV10": -0.71, "HSE06-D3(BJ)": -0.87, "rev-vdW-DF2": -0.53, "RPBE": 0.33, "ωB97M-V": -0.86}, "agreement": "The slab's 4 methods with dispersion agree on the sign, and span 0.34 eV, or 48% of r²SCAN+rVV10's value. RPBE, without dispersion, has the opposite sign to r²SCAN+rVV10.", "zero_point_term_to_add_eV": {"r²SCAN+rVV10": 0.03}}, {"quantity": "reaction energy", "definition": "The energy of the products apart less that of the reactants apart. It's negative where the step releases energy. The surface after was relaxed from this path's end, and may not be in its lowest form.", "eV": {"r²SCAN+rVV10": 0.37, "HSE06-D3(BJ)": 0.19, "rev-vdW-DF2": 0.42, "RPBE": 0.61, "ωB97M-V": 0.22}, "agreement": "The slab's 4 methods with dispersion agree on the sign, and span 0.23 eV, or 62% of r²SCAN+rVV10's value. RPBE, without dispersion, has the same sign as r²SCAN+rVV10.", "zero_point_term_to_add_eV": {"r²SCAN+rVV10": 0.01}}], "notes": ["Once the gas had left, the ligand moved to another atom, from Zr112 to Zr107.", "Where two minima follow each other on the path, the saddle between them wasn't located. They can differ in conformation or in bonding.", "No rate is given, since the barrier or the vibrations that were calculated don't support one."], "states": {"about": "All of these are r²SCAN+rVV10's, unless a key names another method. An atom's number is its place in the cell, and a bonded neighbour is any atom within about 1.3 times the sum of the covalent radii, which at a saddle can be a mere contact. Energies count from the surface before the step, with any arriving gas far away. An imaginary wavenumber is from DFT's curvature along a direction that the optimiser's model gave, so its size is a lower limit. Stiff vibrations are the harmonic ones above 1300 cm⁻¹, of the atoms around the reacting bonds alone. A slab's gap and edges are those of the whole thin slab at its k-points, surface states and underside included, so they aren't the material's own. Where a molecule has no bound empty level, its LUMO is a state of its box. The dipole is the whole cell's, and is positive where its positive end is on top.", "in_order": [{"state": "the surface before the step", "is": "a minimum", "bonded_neighbours_Å": {"Zr112": "F131 1.89, F102 2.20, F118 2.23, F121 2.33, F117 2.41, O109 2.03, O88 2.17, O86 2.19", "F128": "Zr107 1.89"}, "bader_charges_e": {"Zr112": 2.78, "F128": -0.66}, "gap_eV": {"r²SCAN+rVV10": 4.72, "HSE06-D3(BJ)": 5.87}, "band_edges_from_the_vacuum_eV": {"r²SCAN+rVV10": {"highest_filled": -9.63, "lowest_empty": -4.91}, "HSE06-D3(BJ)": {"highest_filled": -10.51, "lowest_empty": -4.64}}, "dipole_e_Å": 0.02}, {"state": "the arriving gas", "is": "a molecule of SOCl₂", "lengths_Å": {"S133–Cl135": 2.09}, "bonded_neighbours_Å": {"S133": "O134 1.44, Cl135 2.09, Cl136 2.09", "Cl135": "S133 2.09"}, "bader_charges_e": {"S133": 1.76, "Cl135": -0.27}, "homo_lumo_gap_eV": {"r²SCAN+rVV10": 4.44, "HSE06-D3(BJ)": 5.38}}, {"state": "the adsorbed complex", "is": "a minimum off the path, the lowest that was found with the gas whole, which may lie at another site", "energy_eV": -0.71, "lengths_Å": {"S133–Cl135": 2.05, "O134–Zr105": 2.36, "S133–F127": 2.68}, "bonded_neighbours_Å": {"Zr105": "O110 1.96, O84 2.04, O92 2.30, O134 2.36, F126 2.06, F117 2.08, F96 2.14, F102 2.40", "F127": "Zr106 1.92", "S133": "O134 1.47, Cl136 2.04, Cl135 2.05", "O134": "S133 1.47, Zr105 2.36", "Cl135": "S133 2.05"}, "bader_charges_e": {"Zr105": 2.77, "F127": -0.69, "S133": 1.76, "O134": -1.32, "Cl135": -0.2, "sum over the atoms from the gas": 0.06}, "gap_eV": {"r²SCAN+rVV10": 4.32, "HSE06-D3(BJ)": 5.24}, "dipole_e_Å": 0.48, "other_bonds_since_the_reactants": "Zr105–O134 formed, and Zr106–F124 parted"}, {"state": "the path's start", "is": "a minimum", "energy_eV": -0.42, "lengths_Å": {"Cl135–Zr112": 4.47, "S133–F128": 2.75, "S133–Cl135": 2.19}, "other_bonds_since_the_reactants": "Zr107–F125 parted"}, {"state": "the saddle", "is": "a saddle", "energy_eV": 0.13, "lengths_Å": {"Cl135–Zr112": 4.29, "S133–F128": 2.46, "S133–Cl135": 3.06}, "angles_deg": {"S133–Cl135–Zr112": 114, "Cl135–S133–F128": 64}, "imaginary_wavenumber_per_cm": 57, "stiff_vibrations_per_cm": [1331], "bonded_neighbours_Å": {"Zr112": "F131 1.88, F121 2.15, F102 2.21, F118 2.21, F117 2.32, O109 2.07, O86 2.22, O88 2.28", "F128": "Zr107 1.92", "S133": "O134 1.42, Cl136 2.02", "Cl135": "Zr103 2.51"}, "bader_charges_e": {"Zr112": 2.79, "F128": -0.69, "S133": 2.0, "Cl135": -0.6}, "gap_eV": {"r²SCAN+rVV10": 2.29, "HSE06-D3(BJ)": 3.23}, "dipole_e_Å": 0.33, "other_bonds_since_the_reactants": "Zr103–Cl135 and Zr105–F127 formed, and Zr107–F125 and Zr108–F126 parted"}, {"state": "intermediate 1", "is": "a minimum", "energy_eV": 0.07, "lengths_Å": {"Cl135–Zr112": 4.18, "S133–F128": 2.63, "S133–Cl135": 3.75}, "other_bonds_since_the_reactants": "Zr97–F123, Zr103–Cl135, Zr105–F127 and F132–S133 formed, and Zr107–F125 and Zr108–F126 parted"}, {"state": "the path's end", "is": "no minimum, but the point to which the atoms were dragged", "energy_eV": 0.94, "lengths_Å": {"Cl135–Zr112": 2.64, "S133–F128": 2.05, "S133–Cl135": 4.33}, "other_bonds_since_the_reactants": "Zr97–F123, Zr103–Cl135, Zr105–F127 and F132–S133 formed, and Zr107–F125 and Zr108–F126 parted"}, {"state": "the surface after the step", "is": "a minimum", "lengths_Å": {"Cl135–Zr112": 4.33}, "bonded_neighbours_Å": {"Zr112": "F131 1.88, F102 2.17, F118 2.21, F121 2.33, F117 2.37, O109 2.03, O86 2.20, O88 2.21", "Cl135": "Zr107 2.41"}, "bader_charges_e": {"Zr112": 2.79, "Cl135": -0.59}, "gap_eV": {"r²SCAN+rVV10": 4.03, "HSE06-D3(BJ)": 5.01}, "band_edges_from_the_vacuum_eV": {"r²SCAN+rVV10": {"highest_filled": -9.1, "lowest_empty": -5.07}, "HSE06-D3(BJ)": {"highest_filled": -9.8, "lowest_empty": -4.79}}, "dipole_e_Å": -0.08, "other_bonds_since_the_reactants": "Zr107–Cl135 formed, and Zr107–F125 parted"}, {"state": "the leaving gas", "is": "a molecule of SOClF", "lengths_Å": {"S133–F128": 1.61}, "stiff_vibrations_per_cm": [1303], "bonded_neighbours_Å": {"F128": "S133 1.61", "S133": "O134 1.43, F128 1.61, Cl136 2.09"}, "bader_charges_e": {"F128": -0.67, "S133": 2.22}, "homo_lumo_gap_eV": {"r²SCAN+rVV10": 5.14, "HSE06-D3(BJ)": 6.18}}]}, "structures": {"about": "Positions in Å of the reacting groups and the atoms that hold them, with the vacuum along +z. The minima and saddles are r²SCAN+rVV10's. The slab is periodic in its plane, so two bonded atoms may be printed a cell apart.", "the path's start": "Zr103 10.19 -0.36 14.67; Zr107 7.69 1.97 14.65; Zr112 10.56 3.40 15.12; F128 7.28 1.02 16.25; S133 7.58 -0.59 18.45; O134 7.19 0.38 19.43; Cl135 9.61 -0.05 17.81; Cl136 8.10 -2.34 19.43", "the saddle": "Zr103 10.24 -0.35 14.88; Zr107 7.79 1.96 14.60; Zr112 10.59 3.45 15.16; F128 7.04 1.36 16.27; S133 6.48 -0.16 18.12; O134 6.42 0.86 19.10; Cl135 9.42 -0.12 17.23; Cl136 5.86 -1.90 18.94", "the surface after the step": "Zr103 -1.83 -0.34 14.64; Zr107 -4.26 1.98 14.69; Zr112 -1.38 3.43 15.10; Cl135 -4.34 0.71 16.73"}, "notes_on_the_results": {"doubts": ["By the path's end, Zr108–F126 parted too. The equation doesn't show that, and the energies include it.", "Another proposed path, which might be lower, came to nothing in DFT. What stays took another site.", "In the adsorbed complex, from which the barrier counts, the gas is bonded to Zr105 and not to the reacting site. It binds there by 0.71 eV in r²SCAN+rVV10, so much of that value may be its release, and not the reaction's own barrier."]}, "run_times": ["search for a molecule's low forms with the learned potential OrbMol-v2, 2 runs (4 atoms): 10 to 12 s each on 8 vCPUs (AMD EPYC).", "search for the step's paths with the learned potential PET-MAD and D3(BJ) (136 atoms): 7,082 s on 16 vCPUs (AMD EPYC).", "r²SCAN+rVV10 relaxation, with the learned potential PET-MAD choosing the steps, 11 runs (132 to 136 atoms): 41 to 304 s each on 16 vCPUs (AMD EPYC, AMD EPYC 9755, Intel Xeon 6975P-C).", "r²SCAN+rVV10 single point, with a search for lower electronic states, 15 runs (132 to 136 atoms): 85 to 265 s each on 16 vCPUs (AMD EPYC, Intel Xeon, Intel Xeon 6975P-C, Intel Xeon Platinum 8488C).", "r²SCAN+rVV10 relaxation of a molecule in the DFT code, with the learned potential PET-MAD choosing the steps, 3 runs (4 atoms): 16 to 18 s each on 8 vCPUs (AMD EPYC).", "r²SCAN+rVV10 single point of a molecule in the DFT code, with a search for lower electronic states, 5 runs (4 atoms): 19 to 64 s each on 8 vCPUs (AMD EPYC, Intel Xeon).", "r²SCAN+rVV10 search for saddles and their ends in the DFT code, with the learned potential PET-MAD choosing the steps (136 atoms): 3,726 s on 16 vCPUs (AMD EPYC).", "rev-vdW-DF2 single point of a molecule in the DFT code, with a search for lower electronic states, 4 runs (4 atoms): 14 to 41 s each on 8 vCPUs (AMD EPYC).", "RPBE single point of a molecule in the DFT code, with a search for lower electronic states, 4 runs (4 atoms): 9 to 23 s each on 8 vCPUs (AMD EPYC).", "HSE06-D3(BJ) single point of a molecule in the DFT code, with a search for lower electronic states, 4 runs (4 atoms): 22 to 52 s each on 8 vCPUs (AMD EPYC).", "ωB97M-V single point of a molecule in the DFT code, with a search for lower electronic states, 4 runs (4 atoms): 43 to 164 s each on 8 vCPUs (AMD EPYC).", "rev-vdW-DF2 single point, with a search for lower electronic states, 3 runs (132 atoms): 43 to 47 s each on 16 vCPUs (AMD EPYC).", "RPBE single point, with a search for lower electronic states, 3 runs (132 atoms): 34 to 40 s each on 16 vCPUs (AMD EPYC).", "HSE06-D3(BJ) single point, with a search for lower electronic states, 3 runs (132 atoms): 19 to 21 s each on one H200.", "ωB97M-V single point, with a search for lower electronic states, 3 runs (132 atoms): 42 to 47 s each on one H200.", "rev-vdW-DF2 single points on 3 structures in the DFT code, with a search for lower electronic states (136 atoms): 197 s on 16 vCPUs (AMD EPYC).", "RPBE single points on 3 structures in the DFT code, with a search for lower electronic states (136 atoms): 115 s on 16 vCPUs (AMD EPYC).", "HSE06-D3(BJ) single points on 3 structures in the DFT code, with a search for lower electronic states (136 atoms): 56 s on one H100.", "ωB97M-V single points on 3 structures in the DFT code, with a search for lower electronic states (136 atoms): 179 s on one H100.", "r²SCAN+rVV10 force constants by finite differences in the DFT code, 4 runs (132 to 136 atoms): 139 to 474 s each on 16 vCPUs (AMD EPYC, Intel Xeon).", "r²SCAN+rVV10 force constants by finite differences in the DFT code, 2 runs (4 atoms): 74 to 127 s each on 8 vCPUs (AMD EPYC).", "search for bound states with the learned potential PET-MAD and D3(BJ) (136 atoms): 334 s on 16 vCPUs (Intel Xeon).", "search for low forms with the learned potential PET-MAD and D3(BJ) (132 atoms): 1,340 s on 16 vCPUs (Intel Xeon).", "r²SCAN+rVV10 relaxation of a molecule in the DFT code, with the learned potential OrbMol-v2 choosing the steps, 2 runs (4 atoms): 31 to 32 s each on 16 vCPUs (AMD EPYC)."]}